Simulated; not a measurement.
{"formula": "TlCr2SnO8", "space_group": "C2/m", "property": "plasma frequency and Fermi velocity", "method": {"name": "r²SCAN+U (U = 1 eV on Cr)", "program": "The DFT code and BoltzTraP2 26.3.1", "known_error": "In our tests on 28 metals, its plasma frequencies missed the measured ones by 13% in the median and were mostly too high, most of all in the magnets Fe and FeSn, at 1.7 and 2.6 times the measured."}, "notes": ["BoltzTraP2 interpolated the bands from 771 irreducible k-points. The sums over the Fermi surface are at 300 K, without spin–orbit coupling. The plasma frequency is Drude's, unscreened. All electrons are taken to have one mean free path λ, which isn't calculated. Correlations that make electrons heavier are left out.", "These figures depend on the U, and this method can leave a real Mott insulator metallic.", "These are the figures of the magnetic order that is given, and can change much with that order.", "The remaining notes are on the crystal's structure and ground state.", "r²SCAN+U can choose the wrong magnetic order, or give one to a crystal that really has none."], "caution": "The crystal's structure or ground state is in some doubt; see the notes after the results.", "structure": {"cell": {"a": 8.661, "b": 5.626, "c": 7.966, "beta": 96.22}, "sites": [["Tl", "2a", 0, 0, 0], ["Cr", "4i", 0.3814, 0, 0.7073], ["Sn", "2c", 0, 0, 0.5], ["O", "4i", 0.236, 0, 0.5498], ["O", "4i", 0.3164, 0, 0.8873], ["O", "8j", 0.0112, 0.2513, 0.3136]], "relaxed_in": "r²SCAN+U (U = 1 eV on Cr)", "starting_structure": "a calculated one from the Alexandria database"}, "values": {"plasma_frequency_eV": 0.8, "rms_fermi_velocity_1e5_m_per_s": 1.25, "resistivity_times_mean_free_path_1e-16_ohm_m2": 105, "lowest_plasma_frequency_eV": 0.49, "highest_plasma_frequency_eV": 1.03, "resistivity_times_mean_free_path_along_best_axis_1e-16_ohm_m2": 66.8, "resistivity_times_mean_free_path_along_worst_axis_1e-16_ohm_m2": 186, "spin_polarisation_of_current_percent": 100}, "ground_state": {"method": "r²SCAN+U", "program": "dft", "energy_above_hull_meV_per_atom": 91, "magnetic_order": "ferromagnetic", "kind_of_order_is_decided_in_this_method": false}, "notes_on_the_results": {"notes": ["The plasma frequency is 1.03 eV along b, 0.81 at 5° from a and 0.49 at 5° from the normal to the ab plane, with a root mean square of 0.80.", "The resistivity times λ is 66.8 × 10⁻¹⁶ Ω m² along b, 124 at 20° from a and 186 at 20° from the normal to the ab plane, with a harmonic mean of 105.", "The mean plasma frequency is 0.80 eV for the majority spin and 0.00 eV for the minority spin, which add in squares. In these sums the two spins have 0.26 and 0.00 states per eV and atom. With one relaxation time, the current's spin polarisation is 100%, in favour of the majority spin.", "The remaining notes are on the crystal's structure and ground state.", "The magnetic order is undecided, since the lowest states are too close to rank with confidence.", "The ground state's Fermi level lies about 0.5 eV above a gap of about 1.8 eV, with 1 electron between them for every 12 atoms.", "The crystal comes out as a metal with its U, which suits insulators: a U favours moments, and an order of charges or orbitals that would open a gap can be missed."]}, "run_times": {"this_property": ["r²SCAN+U single point with band energies, 5 runs (12 atoms, 576 k-points, spin-polarised): from 34 s (bands at 113 k-points) to 1.9 min (bands at 771 k-points) on 16 vCPUs (Intel Xeon), summing to 5.0 min.", "BoltzTraP2, band interpolation and Boltzmann transport, 3 runs (12 atoms, 4 bands): from 2 s (113 irreducible k-points) to 4 s (771 irreducible k-points) on 4 vCPUs (AMD EPYC), summing to 9 s.", "Together these used 81 vCPU-minutes."]}}